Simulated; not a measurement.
{"formula": "VCrSi4", "space_group": "P2", "property": "orbital make-up of the electronic states", "method": {"name": "r²SCAN, with Löwdin's projections of the states", "program": "our DFT code", "known_error": "In our tests on 61 crystals, our DFT code and VASP agreed within 0.05 eV on a centre and 1 point on a share nine times in ten, but another choice of orbitals often changes a share by 10 to 60% of itself, and typically moves a centre by 0.1 eV, or by 0.3 for an early metal's d and 0.7 for a metal's p."}, "notes": ["Our DFT code projects the states on free atoms' orbitals, made orthogonal by Löwdin's method, and our own script averages over energy, so counts and shares are approximate.", "A shell's centre is the mean energy of the middle 80% of its filled states, over all its element's atoms, and its marks are the means around their 10% and 90% points. Its count includes its share of the bonds, so a formally empty shell has one too.", "Energies are from the Fermi level, and states are counted down to −17 eV. A shell may have gaps between its marks, so its centre is a mean and needn't be a level. Weight in a distant band can pull a mark far out, and the centre too.", "Densities of states are of both spins, and are converged to about 5%, except beside narrow peaks and in dips. Those at the Fermi level are averaged over about 0.1 eV, so beside a steep edge they take in its tail.", "The rest of the states lies in shells that aren't named, such as most elements' outer s, or in no orbital, as between the atoms. Most metals' empty p shells aren't projected on, so their neighbours' counts and shares take in part of that weight.", "The remaining notes are on the crystal's structure and ground state.", "r²SCAN puts the magnetic metals Cr, Fe and Co too low in energy beside many of their compounds, so one that has been made can seem unstable, most of all where that element is among its competing phases.", "r²SCAN can give a metal moments that are too large, or that the real one lacks, and can choose the wrong order."], "structure": {"cell": {"a": 4.452, "b": 12.629, "c": 4.461, "beta": 119.8}, "sites": [["V", "1a", 0, 0, 0], ["V", "1a", 0, 0.4972, 0], ["V", "1c", 0.5, 0.667, 0], ["Cr", "1b", 0, 0.3301, 0.5], ["Cr", "1b", 0, 0.8337, 0.5], ["Cr", "1c", 0.5, 0.1673, 0], ["Si", "2e", 0.1715, 0.1663, 0.3367], ["Si", "2e", 0.1718, 0.6662, 0.3365], ["Si", "2e", 0.3348, 0.498, 0.6628], ["Si", "2e", 0.336, 0.8332, 0.1729], ["Si", "2e", 0.336, 1, 0.6655], ["Si", "2e", 0.3372, 0.3316, 0.1712]], "relaxed_in": "r²SCAN", "starting_structure": "a calculated one from the Materials Project"}, "values": {"filled_shells": {"V 3d": {"electrons_per_atom": 4.3, "centre_eV": -2.14, "lower_mark_eV": -6.0, "upper_mark_eV": -0.4}, "Cr 3d": {"electrons_per_atom": 5.6, "centre_eV": -2.28, "lower_mark_eV": -6.0, "upper_mark_eV": -0.5}, "Si 3p": {"electrons_per_atom": 2.7, "centre_eV": -5.11, "lower_mark_eV": -10.6, "upper_mark_eV": -1.8}}, "states_at_the_fermi_level_per_eV_per_atom": 0.28, "mean_states_per_eV_per_atom_in_ranges_from_the_fermi_level": {"−1.5 to 0 eV": 0.45, "−0.3 to 0 eV": 0.37, "0 to 0.3 eV": 0.26, "0 to 1.5 eV": 0.36}, "shares_at_the_fermi_level_percent": {"Cr 3d": 43, "V 3d": 39, "Si 3p": 12, "the rest": 6}, "states_at_the_fermi_level_per_eV_per_atom_of_its_element": {"V 3d": 0.65, "Cr 3d": 0.71, "Si 3p": 0.048}}, "ground_state": {"method": "r²SCAN", "program": "our DFT code", "energy_above_hull_meV_per_atom": 23, "magnetic_order": "ferromagnetic"}, "notes_on_the_results": {"notes": ["Within 1.5 eV of the Fermi level the density of states, per eV and atom and averaged over about 0.1 eV, is highest (0.73) at the upper end of that range. Within 1.5 eV of the Fermi level it is lowest (0.12) at +0.50 eV."]}, "run_times": {"this_property": ["Our DFT code, r²SCAN single point with density of states (18 atoms, 243 k-points, 1,734-point k-mesh for the density of states, spin-polarised): 4.3 min on 16 vCPUs (AMD EPYC)."]}}